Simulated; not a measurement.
{"formula": "FeZn4", "space_group": "I4/m", "property": "plasma frequency and Fermi velocity", "method": {"name": "r²SCAN", "program": "The DFT code and BoltzTraP2 26.3.1", "known_error": "In our tests on 28 metals, its plasma frequencies missed the measured ones by 13% in the median and were mostly too high, most of all in the magnets Fe and FeSn, at 1.7 and 2.6 times the measured."}, "notes": ["BoltzTraP2 interpolated the bands from 558 irreducible k-points. The sums over the Fermi surface are at 300 K, without spin–orbit coupling. The plasma frequency is Drude's, unscreened. All electrons are taken to have one mean free path λ, which isn't calculated. Correlations that make electrons heavier are left out.", "These are the figures of the magnetic order that is given, and can change much with that order.", "The remaining notes are on the crystal's structure and ground state.", "r²SCAN puts the magnetic metals Cr, Fe and Co too low in energy beside many of their compounds, so one that has been made can seem unstable, most of all where that element is among its competing phases.", "r²SCAN can give a metal moments that are too large, or that the real one lacks, and can choose the wrong order."], "structure": {"cell": {"a": 5.952, "c": 3.782}, "sites": [["Fe", "2a", 0, 0, 0], ["Zn", "8h", 0.2059, 0.4007, 0]], "relaxed_in": "r²SCAN", "starting_structure": "a calculated one from the Alexandria database"}, "values": {"plasma_frequency_eV": 4.28, "rms_fermi_velocity_1e5_m_per_s": 4.96, "resistivity_times_mean_free_path_1e-16_ohm_m2": 14.5, "lowest_plasma_frequency_eV": 4.01, "highest_plasma_frequency_eV": 4.77, "resistivity_times_mean_free_path_along_best_axis_1e-16_ohm_m2": 11.8, "resistivity_times_mean_free_path_along_worst_axis_1e-16_ohm_m2": 16.3}, "ground_state": {"method": "r²SCAN", "program": "dft", "energy_above_hull_meV_per_atom": 52, "magnetic_order": "antiferromagnetic"}, "notes_on_the_results": {"notes": ["The plasma frequency is 4.01 eV in the ab plane and 4.77 along c, with a root mean square of 4.28. On their own k-mesh, these sums have 0.38 states per eV and atom at the Fermi level.", "The resistivity times λ is 16.3 × 10⁻¹⁶ Ω m² in the ab plane and 11.8 along c, with a harmonic mean of 14.5."]}, "run_times": {"this_property": ["r²SCAN single point with band energies, 5 runs (10 atoms, 648 k-points, spin-polarised): from 10 s (bands at 82 k-points) to 41 s (bands at 558 k-points) on 16 vCPUs, summing to 2.5 min.", "BoltzTraP2, band interpolation and Boltzmann transport, 3 runs (10 atoms): from 7 s (12 bands, 222 irreducible k-points) to 9 s (12 bands, 558 irreducible k-points) on 4 vCPUs (AMD EPYC), summing to 25 s.", "Together these used 41 vCPU-minutes."]}}